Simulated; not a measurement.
{"formula": "KBa2LaS4", "space_group": "P2/m", "property": "effective masses", "method": {"name": "r²SCAN+rVV10 without spin–orbit coupling or phonons, as the bare bands' conductivity masses, averaged over each edge's carriers at 300 K", "program": "The DFT code and BoltzTraP2 26.3.1", "known_error": "In our tests against HSE06 with spin–orbit coupling, r²SCAN's mean masses were 8% off for the electrons of 12 semiconductors and 13% off for the holes of nine, which were mostly too light."}, "notes": ["A carrier's mass is the harmonic mean over directions.", "The distance to the next band is the least at one k-point, among the states within 0.1 eV of the edge.", "The remaining notes are on the crystal's structure and ground state.", "The gap in r²SCAN+rVV10 is typically 20 to 30% too narrow, by our tests."], "values": {"electron_mass_mₑ": 0.53, "electron_masses_by_direction_mₑ": {"along [101]": 0.37, "along b": 0.37, "along [10−1]": 2.9}, "electron_density_of_states_mass_mₑ": 0.71, "effective_density_of_conduction_states_at_300_K_per_cm3": 1.5e+19, "conduction_bottom_at": "Γ", "distance_to_the_next_conduction_band_eV": 1.53, "hole_mass_mₑ": 1.4, "hole_masses_by_direction_mₑ": {"along b": 0.91, "at 12° from [101]": 1.5, "at 12° from [10−1]": 3.0}, "hole_density_of_states_mass_mₑ": 1.5, "effective_density_of_valence_states_at_300_K_per_cm3": 4.8e+19, "valence_top_at": "Γ", "distance_to_the_next_valence_band_eV": 0.01}, "structure": {"cell": {"a": 7.572, "b": 4.409, "c": 7.628, "beta": 108.71}, "sites": [["K", "1a", 0, 0, 0], ["Ba", "1e", 0.5, 0.5, 0], ["Ba", "1g", 0.5, 0, 0.5], ["La", "1f", 0, 0.5, 0.5], ["S", "2m", 0.2306, 0, 0.7302], ["S", "2n", 0.2405, 0.5, 0.2699]], "relaxed_in": "r²SCAN+rVV10", "starting_structure": "a calculated one from the Alexandria database"}, "ground_state": {"method": "r²SCAN+rVV10", "program": "dft", "energy_above_hull_meV_per_atom": 63, "magnetic_order": "none"}, "run_times": {"this_property": ["r²SCAN+rVV10 single point with band energies, 5 runs (8 atoms, 36 k-points): from 7 s (bands at 72 k-points) to 11 s (bands at 320 k-points) on 16 vCPUs, summing to 47 s.", "BoltzTraP2, band interpolation and Boltzmann transport (8 atoms, 5 bands, 593 irreducible k-points): 7 s on 4 vCPUs (AMD EPYC).", "Together these used 13 vCPU-minutes."]}}